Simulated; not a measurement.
{"property": "capture of carriers at a defect's level", "host": "wurtzite GaN", "formula": "GaN", "space_group": "P6_3mc", "defect": "As on a site of N next to B on a site of Ga", "symbol": "As_N–B_Ga", "level": "(+2/+1)", "series": ["Capture at the levels of As_N–B_Ga in wurtzite GaN", "Capture at the (+2/+1) level of As_N in wurtzite GaN, alone and with a neighbouring defect", "Capture at the (+2/+1) level of B_Ga in wurtzite GaN, alone and with a neighbouring defect"], "method": "Every value is calculated by DFT, and not measured, in our plane-wave PAW DFT code. Each is under its method's name: the screened hybrid HSE06; DD-r²SCAN, which is r²SCAN with a share of 1/ε∞ = 0.184 of unscreened exact exchange; the middle-range hybrid HISS; or plain r²SCAN, whose gap is too narrow. The cell has 156 sites, on r²SCAN's lattice, with one mean-value k-point and smooth cutoffs centred on 480 eV (HSE06 and HISS) and 510 eV (DD-r²SCAN and r²SCAN). Each charge's start came from a search of many sites, shapes and spins in r²SCAN and HSE06, on an earlier build. HSE06 relaxed those starts. To find two states that a downhill path joins, one charge's structure is then given the other charge and relaxed. Each method relaxed both states at those spins, and followed each along the line through the minima, with closed shells kept unpolarised. Lower electronic states were searched for at both minima's structures, and not at the other points. The points take a looser SCF tolerance than the default, which moved a test's energy by under 0.2 meV. Where the carrier leaves its orbital on the defect, the difference of the two curves is extended as a straight line. Levels have Kumagai and Oba's correction (Phys. Rev. B 89, 195205), and count from that method's own band edges. The ions beyond the cell are added, as a second vibration that a point charge displaces, to the relaxation energies, Huang–Rhys factors, light, barriers and cross-sections. Cross-sections follow Alkauskas, Yan and Van de Walle (Phys. Rev. B 90, 075202), on each method's anharmonic curves. All take HSE06's electron–phonon coupling with the bands within 26 meV of the edge, uncorrected for the cell's charge, and a point charge's Sommerfeld factor at HSE06's harmonic mean mass. That analysis is by our own code. There is no spin–orbit coupling, dispersion term, vibrational entropy or narrowing of the gap by vibrations.", "lab_check": {"result": "This kind missed most of the marks that were set before it was compared with measurements. Only its levels passed. The figures are HSE06's, mostly for Si, Ge and GaN, and no gate oxide or silicon nitride was checked.", "levels": "Passed in HSE06 and DD-r²SCAN, and missed in the other two. 55 of 57 were found, and missed by 0.13 eV on average (10% of the gap), and by up to 0.67. DD-r²SCAN's missed by 0.13, HISS's by 0.18 and r²SCAN's by 0.28. Differences within a host missed by 0.14 eV, which is 90% of their mean size, though those over 0.2 eV had the right sign in 93% of pairs. The only three in oxides (Ga₂O₃ and ZnO) were all about 0.4 eV too shallow (34 to 71% of their depth). HSE06's gaps of GaN and AlN are 8% too narrow, and the other hybrids' 5 to 16% too wide. Oxides' gaps may be further off.", "relaxation_energies": "Missed. 20 were too large by 0.17 eV on average (53% of the measured mean), as an offset and not a factor, and the other hybrids' were larger still. In GaN about 0.07 eV of that comes from how the measured ones are defined. Changes within a host were good to 28%, and those over 0.1 eV had the right sign in 96% of pairs. Ten phonon energies were 37% too low, largely as they leave out the ions beyond the cell.", "light": "Missed. All 16 energies were too low, by 0.45 eV on average (17%; DD-r²SCAN's missed by 12% and HISS's by 11%) and by up to 1.3 in ZnO, though changes over 0.2 eV within a host all had the right sign. Ten widths in GaN were within 11% on average, but their order was unreliable.", "cross_sections": "Missed badly. 30 of 44 got a value. The 16 that release under three times their relaxation energy were off by a median factor of 10, and by up to 10⁵. The other 14 were off by a median factor of about 6,000, and by up to 10¹⁰ or more, nearly all too low, as were all 7 at attractive centres.", "barriers": "Missed. The cross-sections' own had a value for only 11, which missed by 0.02 eV on average, or as much as their size. Of the 16 classical barriers on the curves, 8 were under 0.1 eV, and the rest were 0.12 to 2.3 eV. So a high barrier or a small cross-section here doesn't show that the real capture is slow."}, "known_error": "A random sample, of 69 levels of 25 defects, was repeated in HSE06 in a cell about twice as large, at one k-point. In gaps over 2 eV the levels moved by 0.3% of the gap on average, the relaxation energies by 1.5% of their mean and the barriers by 5% of theirs. In narrower gaps those were 1.3%, 7% and 27%, the last mostly in a few cases. Cross-sections typically moved under twofold, but at worst by over 10⁵ (in Ge). By the later, fuller set of those repeats, about one in nine distances between the minima, and one in seven Huang–Rhys factors, moved by 10% or more. Searching 26 crossings in all coordinates changed their barriers by about 20% of their mean, and lowered 5 by over 0.1 eV. In a small cell, VASP's HSE06 repeated 172 sums of the two relaxation energies to 0.3% of their mean in the wider gaps, and to 0.5% in the narrower. In one more it ended in another electronic state, and was 55% higher. A barrier that rests on an extended curve is rough. Searching 61 defects again, with three times the random moves, found a lower state at 7 of their 183 stable charges (4%).", "definitions": "Q is the mass-weighted distance along the straight line from the higher charge's minimum (x = 0) to the lower's (x = 1). A charge's relaxation energy is its energy at the other's structure above its own minimum. Its phonon energy is from the cell's curvature along Q about that minimum, and its Huang–Rhys factor counts the phonons in its relaxation. A barrier on the curves is the least classical energy at which the two states meet, with the carrier at its band's edge. Tunnelling or a crossing off the line can make a real activation energy far lower, and a repulsive centre's field adds to it. Marcus's is (released − λ)²/4λ, for the mean relaxation energy λ, where the two are within twofold. A capture is inverted if it releases more than the final charge's relaxation energy. Light's energies are vertical ones, between the level and that band's edge. They're given where they lie in the gap and both charges keep the carrier on the defect, and don't show that it glows. A width is at half height, for a Gaussian. It takes one vibration along the line for all those in the cell, and so is narrower than they would give wherever soft and stiff ones both take part. A cross-section is for direct capture by many phonons alone, into one final structure, and is the coefficient over √(3kT/m), with the density-of-states mass. It leaves out capture through excited or hydrogen-like states, other vibrations, Auger capture and light, so a real one can be far larger. The carrier is taken to be in its band, though many oxides trap holes by themselves. A host's atom between the sites, with an empty site beside it, has sometimes just swung aside by about 1 Å, with its bonds whole. A small v is a vacancy.", "notes_with_values_in_HSE06_unless_they_name_another_method": ["Some of these results are doubtful; see the notes after them."], "band_gap_eV": {"HSE06": 3.21, "DD-r²SCAN": 3.69, "HISS": 4.06, "r²SCAN": 2.36}, "level_above_valence_band_eV": {"HSE06": 0.5, "DD-r²SCAN": 0.61, "HISS": 0.87, "r²SCAN": -0.2}, "distance_between_the_minima_u½Å": {"HSE06": 4.77, "DD-r²SCAN": 4.85, "HISS": 5.09, "r²SCAN": 4.42}, "longest_move_of_an_atom_Å": {"HSE06": 0.6, "DD-r²SCAN": 0.61, "HISS": 0.64, "r²SCAN": 0.57}, "part_of_each_relaxation_energy_from_ions_beyond_the_cell_eV": 0.14, "states": [{"charge": 2, "net_spin_μB": 0, "structure_in_HSE06": "One As lies 0.41 Å from a 4-fold site of N, with 1 N at 2.04 Å, 1 B at 2.16 Å and 3 Ga at 2.31 to 2.51 Å. One B lies 0.49 Å from a 4-fold site of Ga, with 3 N at 1.53 to 1.54 Å and 1 As at 2.16 Å. Those two atoms are 2.16 Å apart. Of the host's other atoms, these have drawn apart: Ga–N from 1.95 to 2.87 Å.", "relaxation_is_a_rough_one_from_an_extended_curve_in": "r²SCAN", "relaxation_energy_eV": {"HSE06": 0.74, "DD-r²SCAN": 0.7, "HISS": 0.99, "r²SCAN": 0.33}, "phonon_energy_meV": {"HSE06": 33, "DD-r²SCAN": 33, "HISS": 36, "r²SCAN": 27}, "Huang_Rhys_factor": {"HSE06": 20.0, "DD-r²SCAN": 18.0, "HISS": 25.0, "r²SCAN": 8.5}}, {"charge": 1, "net_spin_μB": 1, "structure_in_HSE06": "One As lies on a 4-fold site of N, with 1 B at 2.22 Å, 3 Ga at 2.31 Å and 3 N at 2.87 to 2.91 Å. One B lies 0.45 Å from a 4-fold site of Ga, with 3 N at 1.57 Å and 1 As at 2.22 Å. Those two atoms are 2.22 Å apart.", "relaxation_energy_eV": {"HSE06": 1.97, "DD-r²SCAN": 2.07, "HISS": 2.23, "r²SCAN": 1.85}, "phonon_energy_meV": {"HSE06": 40, "DD-r²SCAN": 41, "HISS": 42, "r²SCAN": 40}, "Huang_Rhys_factor": {"HSE06": 47.0, "DD-r²SCAN": 49.0, "HISS": 52.0, "r²SCAN": 44.0}}], "electron_capture": {"reaction": "As_N–B_Ga(+2) + e⁻ → As_N–B_Ga(+1)", "centre": "attractive", "energy_released_eV": {"HSE06": 2.71, "DD-r²SCAN": 3.08, "HISS": 3.19, "r²SCAN": 2.57}, "barrier_rests_on_an_extended_curve_in": "HSE06, DD-r²SCAN, HISS and r²SCAN", "barrier_on_the_curves_eV": {"DD-r²SCAN": "0.3 to 0.5, by where the extension begins", "HISS": "0.2 to 0.5, by where the extension begins"}, "emitted_light_eV": {"HSE06": 0.75, "DD-r²SCAN": 1.02, "HISS": 0.96, "r²SCAN": 0.71}, "its_width_at_0_K_eV": {"HSE06": 0.46, "DD-r²SCAN": 0.48, "HISS": 0.47, "r²SCAN": 0.5}, "doubts_on_the_cross_section": "With the coupling at As_N–B_Ga(+2) instead, HSE06 gives 5.8e-15 cm². An attractive centre often captures much faster through its hydrogen-like states.", "direct_multiphonon_cross_section_at_300_K_cm²": {"HSE06": 2.1e-16, "r²SCAN": 4.6e-16}, "in_HSE06": {"coupling_eV_per_u½Å": 0.0072, "coupling_taken_at": "As_N–B_Ga(+1)", "Sommerfeld_factor_at_300_K": 15.0, "coefficient_at_300_K_cm³_per_s": 5.5e-09, "cross_section_cm²": {"150 K": 1.8e-16, "450 K": 2.9e-16}, "its_activation_energy_near_300_K_eV": 0.02}}, "hole_capture": {"reaction": "As_N–B_Ga(+1) + h⁺ → As_N–B_Ga(+2)", "centre": "repulsive", "energy_released_eV": {"HSE06": 0.5, "DD-r²SCAN": 0.61, "HISS": 0.87, "r²SCAN": -0.2}, "barrier_on_the_curves_eV": {"HSE06": 0.07, "DD-r²SCAN": 0.01, "HISS": 0.02}, "absorbed_light_that_frees_the_carrier_eV": {"HSE06": 2.47, "DD-r²SCAN": 2.68, "HISS": 3.09, "r²SCAN": 1.65}, "direct_multiphonon_cross_section_at_300_K_cm²": {"HSE06": 1.2e-16, "DD-r²SCAN": 8.3e-16, "HISS": 8.1e-16, "r²SCAN": 8.6e-22}, "its_range_among_the_hybrids_in_decades": 0.8, "in_HSE06": {"coupling_eV_per_u½Å": 0.037, "coupling_taken_at": "As_N–B_Ga(+2)", "Sommerfeld_factor_at_300_K": 0.0056, "coefficient_at_300_K_cm³_per_s": 1.2e-09, "cross_section_cm²": {"150 K": 1.1e-17, "450 K": 3.6e-16}, "its_activation_energy_near_300_K_eV": 0.08}}, "agreement_between_methods": {"the_level_lies": {"in the gap's lower half": "HSE06, DD-r²SCAN and HISS", "outside the gap": "r²SCAN"}, "the_lower_barrier_on_the_curves_is": {"the hole's": "HSE06", "the electron's": "r²SCAN"}, "the_electron's_capture_is": {"inverted": "HSE06, DD-r²SCAN, HISS and r²SCAN"}, "the_hole's_capture_is": {"not inverted": "HSE06, DD-r²SCAN, HISS and r²SCAN"}, "range_of_λ_among_the_hybrids_as_percent_of_its_mean": 18}, "atoms_in_HSE06": {"orbital_that_takes_the_carrier": "By Löwdin's projections at x = 0.5 and one k-point, which can make like atoms differ, it has 35% on As1 (mostly p), 19% on N3 (mostly p) and 5% on Ga3 (mostly p), and 5% on the half of the atoms that is furthest from the defect.", "bonds_and_near_distances_that_change_most_Å_from_+2_to_+1": ["Ga4–N3 2.871 → 2.010", "N3–As1 2.042 → 2.867", "Ga3–As1 2.515 → 2.307", "Ga5–N3 2.138 → 2.049", "N3–Ga6 2.130 → 2.055", "Ga4–N4 1.872 → 1.934"], "columns": "atom | place at x = 0, in Å from the defect's middle | move to x = 1, in Å | moments at x = 0 and 1, in μB | Bader charges likewise", "nearest_atoms": ["As1 | -0.72 -0.65 -0.47 | -0.24 0.12 0.09 | 0.00 0.36 | -0.35 -0.70", "B1 | 0.72 0.65 0.47 | 0.11 -0.12 -0.09 | 0.00 0.06 | 2.13 2.03", "N1 | 0.54 1.99 -0.25 | 0.01 -0.08 -0.04 | 0.00 0.08 | -1.86 -1.82", "N2 | 0.55 0.43 1.98 | 0.02 -0.06 -0.06 | 0.00 0.08 | -1.86 -1.81", "N3 | 1.31 -0.52 -0.34 | 0.59 0.10 0.06 | 0.00 0.08 | -1.74 -1.81", "Ga1 | -1.12 -2.77 0.34 | 0.03 0.06 -0.01 | 0.00 0.02 | 1.51 1.50", "Ga2 | -1.13 -0.62 -2.75 | 0.02 0.01 0.06 | 0.00 0.02 | 1.54 1.52", "Ga3 | -2.84 0.46 0.33 | -0.08 0.00 0.01 | 0.00 0.02 | 1.55 1.50", "Ga4 | 3.91 0.48 0.34 | -0.23 -0.13 -0.09 | 0.00 0.01 | 1.62 1.68", "Ga5 | 1.94 -0.57 -2.39 | 0.08 0.01 0.06 | 0.00 0.00 | 1.68 1.69", "Ga6 | 1.93 -2.46 0.27 | 0.08 0.07 -0.01 | 0.00 0.00 | 1.68 1.69", "N4 | 5.24 -0.61 -0.41 | -0.01 0.00 0.00 | 0.00 0.01 | -1.66 -1.68"]}, "curves_in_HSE06": {"columns": "x | Q in u½Å | the cell's energy in eV above its own minimum, of As_N–B_Ga(+2) | of As_N–B_Ga(+1). Brackets mark a point that the curve leaves out, as one charge's electrons are changing their state there or before it, and a dash one that wasn't obtained.", "points": ["-0.61 | -2.89 | 2.686 | –", "-0.49 | -2.36 | 1.467 | –", "-0.36 | -1.73 | 0.634 | (3.209)", "-0.27 | -1.30 | 0.309 | (2.769)", "0.00 | 0.00 | 0.000 | 1.822", "0.17 | 0.80 | 0.060 | 1.342", "0.33 | 1.59 | 0.187 | 0.921", "0.50 | 2.39 | 0.323 | 0.568", "0.67 | 3.18 | 0.431 | 0.288", "0.83 | 3.98 | 0.506 | 0.087", "1.00 | 4.77 | 0.597 | 0.000", "1.22 | 5.84 | 1.004 | 0.283", "1.31 | 6.27 | 1.381 | 0.636", "1.43 | 6.83 | 2.223 | 1.456", "1.54 | 7.34 | 3.448 | 2.672"]}, "host_crystal": {"primitive_cell_Å": ["3.1839 0.0000 0.0000", "-1.5920 2.7574 0.0000", "0.0000 0.0000 5.1846"], "supercell_matrix": [[3, -1, 1], [-2, -3, 2], [1, -2, -2]], "nearest_image_Å": 12.6, "means_over_directions_in_r²SCAN": {"optical_permittivity": 5.43, "static_permittivity": 9.95, "mean_longitudinal_optical_phonon_meV": 91}, "masses_of_one_band_and_valley_in_HSE06": {"electron": {"density_of_states": 0.2, "harmonic_mean": 0.2}, "hole": {"density_of_states": 1.4, "harmonic_mean": 0.51}}}, "notes_on_the_results": {"notes_with_values_in_HSE06_unless_they_name_another_method": ["In HSE06, DD-r²SCAN and HISS an atom moves by over 0.6 Å, so one straight vibration describes the change only roughly.", "In DD-r²SCAN and HISS the range of the electron's barrier includes an extension from a point at which two orbitals seem to mix, which tends to be too high.", "In r²SCAN the level lies outside the gap, so one of the two charges would give up its carrier to a band."]}, "run_times": ["HSE06 relaxation and search for lower electronic states in our DFT code, 3 runs (156 atoms): 21 to 47 s each on one H100.", "HSE06 in our DFT code: both charges' relaxations, the points of both curves, and the searches for lower electronic states (156 atoms): 217 s on one H100.", "HSE06 relaxation of the perfect supercell, and band edges in the primitive cell, in our DFT code (156 atoms): 19 s on one H200.", "HSE06 electron–phonon couplings with the band edges in our DFT code (156 atoms): 131 s on one H100.", "DD-r²SCAN in our DFT code: both charges' relaxations, the points of both curves, and the searches for lower electronic states (156 atoms): 292 s on one H100.", "DD-r²SCAN relaxation of the perfect supercell, and band edges in the primitive cell, in our DFT code (156 atoms): 17 s on one H200.", "HISS in our DFT code: both charges' relaxations, the points of both curves, and the searches for lower electronic states (156 atoms): 333 s on one H100.", "HISS relaxation of the perfect supercell, and band edges in the primitive cell, in our DFT code (156 atoms): 28 s on one H200.", "r²SCAN in our DFT code: both charges' relaxations, the points of both curves, and the searches for lower electronic states (156 atoms): 1,067 s on 32 vCPUs (AMD EPYC 9755).", "r²SCAN relaxation of the perfect supercell, and band edges in the primitive cell, in our DFT code (156 atoms): 12 s on one H200."]}